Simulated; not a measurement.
{"formula": "BaGa2GeS6", "space_group": "P1", "property": "infrared spectrum", "method": {"name": "r²SCAN, from the harmonic vibrations at Γ and the Born charges", "program": "dft", "known_error": "In our tests of r²SCAN on 200 measured infrared and Raman lines of 41 crystals, half of the frequencies were within 1.6% and nine in ten within 7%, soft ones worst, but no intensity was compared with a measurement."}, "notes": ["By symmetry, the optical modes are 27A, seen in both Raman and infrared spectra.", "Only a few kinds of bond are examined in naming a mode's motion, so it may also stretch others.", "The lines are at their harmonic, transverse frequencies. Stability away from Γ wasn't calculated. Intensities are areas, averaged over directions and for a mole of the formula as it's written. A relative one has the largest as 100. Only the main shares of the kinetic energy are given.", "The remaining notes are on the crystal's structure and ground state.", "The gap in r²SCAN is typically 20 to 30% too narrow, by our tests."], "caution": "Some of these results are doubtful; see the notes after them.", "values": {"infrared_active_lines": 27, "strongest_line_cm-1": 316, "its_intensity_km_per_mol": 363, "total_intensity_km_per_mol": 3081, "highest_polar_longitudinal_frequency_cm-1": 419, "lines": [{"frequency_cm-1": 53, "symmetry": "A", "relative_intensity": 21, "raman_active": true, "kinetic_energy": "Ba 74%"}, {"frequency_cm-1": 54, "symmetry": "A", "relative_intensity": 18, "raman_active": true, "kinetic_energy": "Ba 74%"}, {"frequency_cm-1": 62, "symmetry": "A", "relative_intensity": 22, "raman_active": true, "kinetic_energy": "Ba 72%"}, {"frequency_cm-1": 99, "symmetry": "A", "relative_intensity": 2, "raman_active": true, "kinetic_energy": "Ga 43%, S 39%, Ge 17%"}, {"frequency_cm-1": 110, "symmetry": "A", "relative_intensity": 4, "raman_active": true, "kinetic_energy": "S 47%, Ga 45%"}, {"frequency_cm-1": 116, "symmetry": "A", "relative_intensity": 3, "raman_active": true, "kinetic_energy": "S 45%, Ga 32%, Ge 22%"}, {"frequency_cm-1": 125, "symmetry": "A", "relative_intensity": 2, "raman_active": true, "kinetic_energy": "S 79%"}, {"frequency_cm-1": 134, "symmetry": "A", "relative_intensity": 5, "raman_active": true, "kinetic_energy": "S 90%"}, {"frequency_cm-1": 136, "symmetry": "A", "relative_intensity": 3, "raman_active": true, "kinetic_energy": "S 87%"}, {"frequency_cm-1": 156, "symmetry": "A", "relative_intensity": 28, "raman_active": true, "kinetic_energy": "S 61%, Ga 36%"}, {"frequency_cm-1": 162, "symmetry": "A", "relative_intensity": 10, "raman_active": true, "kinetic_energy": "S 50%, Ga 33%, Ge 17%"}, {"frequency_cm-1": 165, "symmetry": "A", "relative_intensity": 35, "raman_active": true, "kinetic_energy": "S 51%, Ga 44%"}, {"frequency_cm-1": 174, "symmetry": "A", "relative_intensity": 25, "raman_active": true, "kinetic_energy": "S 55%, Ga 29%, Ge 15%"}, {"frequency_cm-1": 181, "symmetry": "A", "relative_intensity": 20, "raman_active": true, "kinetic_energy": "S 53%, Ge 30%, Ga 17%"}, {"frequency_cm-1": 194, "symmetry": "A", "relative_intensity": 11, "raman_active": true, "kinetic_energy": "S 73%"}, {"frequency_cm-1": 305, "symmetry": "A", "relative_intensity": 17, "raman_active": true, "kinetic_energy": "S 89%", "motion": "stretches Ga–S"}, {"frequency_cm-1": 316, "symmetry": "A", "relative_intensity": 100, "raman_active": true, "kinetic_energy": "S 81%", "motion": "stretches Ga–S"}, {"frequency_cm-1": 322, "symmetry": "A", "relative_intensity": 49, "raman_active": true, "kinetic_energy": "S 78%, Ga 19%", "motion": "stretches Ga–S"}, {"frequency_cm-1": 329, "symmetry": "A", "relative_intensity": 94, "raman_active": true, "kinetic_energy": "S 69%, Ga 31%", "motion": "stretches Ga–S"}, {"frequency_cm-1": 337, "symmetry": "A", "relative_intensity": 81, "raman_active": true, "kinetic_energy": "S 79%, Ga 18%", "motion": "stretches Ga–S"}, {"frequency_cm-1": 358, "symmetry": "A", "relative_intensity": 44, "raman_active": true, "kinetic_energy": "S 69%, Ga 30%", "motion": "stretches Ga–S"}, {"frequency_cm-1": 369, "symmetry": "A", "relative_intensity": 26, "raman_active": true, "kinetic_energy": "S 78%, Ga 18%", "motion": "stretches Ga–S"}, {"frequency_cm-1": 371, "symmetry": "A", "relative_intensity": 69, "raman_active": true, "kinetic_energy": "S 82%, Ga 15%", "motion": "stretches Ga–S"}, {"frequency_cm-1": 376, "symmetry": "A", "relative_intensity": 21, "raman_active": true, "kinetic_energy": "S 91%", "motion": "stretches Ge–S and Ga–S"}, {"frequency_cm-1": 382, "symmetry": "A", "relative_intensity": 56, "raman_active": true, "kinetic_energy": "S 74%, Ge 23%", "motion": "stretches Ge–S"}, {"frequency_cm-1": 398, "symmetry": "A", "relative_intensity": 60, "raman_active": true, "kinetic_energy": "S 71%, Ge 28%", "motion": "stretches Ge–S"}, {"frequency_cm-1": 405, "symmetry": "A", "relative_intensity": 24, "raman_active": true, "kinetic_energy": "S 69%, Ge 29%", "motion": "stretches Ge–S"}]}, "structure": {"cell": {"a": 6.245, "b": 6.287, "c": 6.389, "alpha": 99.55, "beta": 102.36, "gamma": 99.21}, "sites": [["Ba", "1a", 0, 0, 0], ["Ga", "1a", 0.2026, 0.4759, 0.5876], ["Ga", "1a", 0.4652, 0.6126, 0.174], ["Ge", "1a", 0.6181, 0.1887, 0.4479], ["S", "1a", 0.1296, 0.5603, 0.2535], ["S", "1a", 0.2946, 0.1356, 0.5388], ["S", "1a", 0.4277, 0.7439, 0.8619], ["S", "1a", 0.5659, 0.2763, 0.1216], ["S", "1a", 0.748, 0.8777, 0.4159], ["S", "1a", 0.8837, 0.4138, 0.7164]], "relaxed_in": "r²SCAN", "starting_structure": "a calculated one from the Materials Project"}, "ground_state": {"method": "r²SCAN", "program": "dft", "energy_above_hull_meV_per_atom": 0, "magnetic_order": "none"}, "notes_on_the_results": {"notes": ["The second strongest line, at 329 cm⁻¹, is 94% as strong as the strongest, so a small error could make them change places.", "The Born charges, as means over directions and each element's atoms, are 3.00 for Ba, 2.57 for Ga, 2.77 for Ge and −1.82 for S. A line's dipole needn't follow from the mean Born charges, since their principal values run from −2.70 to −1.25 for S."]}, "run_times": {"this_property": ["r²SCAN DFPT Γ-point phonons, permittivity and Born charges with their ground state (10 atoms, 48 k-points, further k-points of its own for the field's response): 5 s on one H100 GPU."]}}